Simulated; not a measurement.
{"material": "amorphous La₀.₈Ta₀.₂O₁.₇ on 4H-SiC", "family": "amorphous insulators on GaN and silicon carbide", "design": {"channel": "4H-SiC", "host": "La", "guest": "Ta", "share": 0.2, "nitrogen": 0}, "what": "one periodic stack of amorphous La₀.₈Ta₀.₂O₁.₇ and 4H-SiC(0001), with two interfaces", "formula": "La24Ta6C120H24O63Si120", "method": "Quenched from the melt with the learned potential PET-MAD, and partly relaxed in r²SCAN with the channel's inner planes held. The barriers use this stack's line-up, HSE06 edges for the channel, and dielectric-dependent PBE0 edges for the vibrating glass. The channel is two mirrored halves, whose backs are capped with hydrogen and face each other across a gap.", "check_against_measurements": {"summary": "Barriers for holes were compared with 18 photoemission values from three groups, mostly of simple oxides on GaN. A change of insulator within one group's values was 0.63 eV off, against 1.03 eV for predicting no change, but among the metal oxides alone it was hardly better than predicting no change. Barriers for electrons failed the same check (1.6 eV off, no better than no change), and oxynitrides, the interface's own dipole and the other properties are unchecked.", "properties": {"barrier for holes": {"bar": "missed, with an error in a change of 0.63 eV, where 0.5 was allowed and predicting no change gives 1.03", "least_change_taken_as_resolved": "0.65 eV"}}, "failed": {"barrier for electrons": "an error in a change of 1.63 eV, against a bar of 0.50 and 1.60 for predicting no change"}}, "known_limit": "Against 12 measured cases on GaN and SiC, ten of this method's conduction edges were within about 0.8 eV, as often high as low. MgO's was about 3 eV too low, and that of an oxide of Al and Ti 1.5 eV too high. So a change in the barrier for electrons between insulators was no better than predicting none.", "caveats": ["By our own rule, a cell is partly crystallised if its cations' strongest Bragg peak is over half a perfect crystal's. Glassy ones have 0.15 to 0.4 of it, and some lie between.", "The hybrid's gaps of these glasses can miss those of real films by about 2 eV either way. Silica's is 9.9 eV against a measured 8.9 (Afanas'ev and Stesmans, 2000), and MgO's barriers on GaN are 2.3 eV for holes and 0.1 for electrons, against a measured 1.2 and 2.8 (Supardan and colleagues, 2019)."], "quench_ps": 13.8, "partly_crystallised": false, "strongest_bragg_peak_of_the_cations": 0.498, "barriers_ev": {"electrons": 1.055, "holes": 1.292}, "r2scan_gap_at_one_k_point_ev": 1.742, "largest_force_left_ev_angstrom": 0.102, "structure_from_learned_potential": {"lattice_angstrom": [[9.228, 5.328, 0.0], [-9.228, 5.328, 0.0], [0.0, 0.0, 44.039]], "sites_fractional": [["Si", 0.9978, 0.5029, 0.6222], ["Si", 0.1751, 0.841, 0.6237], ["Si", 0.0005, 0.0025, 0.6233], ["Si", 0.1671, 0.3368, 0.6246], ["Si", 0.3377, 0.6719, 0.6249], ["Si", 0.3347, 0.1689, 0.6219], ["Si", 0.503, 0.5016, 0.6239], ["Si", 0.6699, 0.8393, 0.6236], ["Si", 0.5013, 0.0032, 0.621], ["Si", 0.6644, 0.3333, 0.6175], ["Si", 0.8361, 0.672, 0.6238], ["Si", 0.8346, 0.174, 0.6225], ["C", 0.1693, 0.67, 0.6094], ["C", 0.3359, 0.0036, 0.607], ["C", 0.1666, 0.1698, 0.6088], ["C", 0.3357, 0.5033, 0.6099], ["C", 0.5019, 0.8354, 0.6084], ["C", 0.4989, 0.3364, 0.6069], ["C", 0.6689, 0.6704, 0.6092], ["C", 0.8351, 0.0052, 0.6084], ["C", 0.6675, 0.168, 0.6067], ["C", 0.8331, 0.5046, 0.6075], ["C", 0.0038, 0.8362, 0.6092], ["C", 0.0022, 0.3381, 0.6083], ["Si", 0.1675, 0.6673, 0.5659], ["Si", 0.3332, 0.0001, 0.5648], ["Si", 0.1662, 0.1673, 0.5657], ["Si", 0.3336, 0.5006, 0.5662], ["Si", 0.5, 0.833, 0.5655], ["Si", 0.4997, 0.334, 0.5646], ["Si", 0.667, 0.6674, 0.5659], ["Si", 0.8336, 0.0008, 0.5656], ["Si", 0.6668, 0.1666, 0.5643], ["Si", 0.833, 0.5009, 0.5647], ["Si", 0.0006, 0.8337, 0.5658], ["Si", 0.0009, 0.334, 0.5655], ["C", 0.1667, 0.5, 0.5509], ["C", 0.3333, 0.8333, 0.5509], ["C", 0.1667, 1.0, 0.5509], ["C", 0.3333, 0.3333, 0.5509], ["C", 0.5, 0.6667, 0.5509], ["C", 0.5, 0.1667, 0.5509], ["C", 0.6667, 0.5, 0.5509], ["C", 0.8333, 0.8333, 0.5509], ["C", 0.6667, 1.0, 0.5509], ["C", 0.8333, 0.3333, 0.5509], ["C", 0.0, 0.6667, 0.5509], ["C", 0.0, 0.1667, 0.5509], ["Si", 0.1667, 0.5, 0.5079], ["Si", 0.3333, 0.8333, 0.5079], ["Si", 0.1667, 1.0, 0.5079], ["Si", 0.3333, 0.3333, 0.5079], ["Si", 0.5, 0.6667, 0.5079], ["Si", 0.5, 0.1667, 0.5079], ["Si", 0.6667, 0.5, 0.5079], ["Si", 0.8333, 0.8333, 0.5079], ["Si", 0.6667, 1.0, 0.5079], ["Si", 0.8333, 0.3333, 0.5079], ["Si", 0.0, 0.6667, 0.5079], ["Si", 0.0, 0.1667, 0.5079], ["C", 0.1667, 0.6667, 0.4936], ["C", 0.3333, 0.0, 0.4936], ["C", 0.1667, 0.1667, 0.4936], ["C", 0.3333, 0.5, 0.4936], ["C", 0.5, 0.8333, 0.4936], ["C", 0.5, 0.3333, 0.4936], ["C", 0.6667, 0.6667, 0.4936], ["C", 0.8333, 0.0, 0.4936], ["C", 0.6667, 0.1667, 0.4936], ["C", 0.8333, 0.5, 0.4936], ["C", 0.0, 0.8333, 0.4936], ["C", 0.0, 0.3333, 0.4936], ["Si", 0.1667, 0.6667, 0.4507], ["Si", 0.3333, 0.0, 0.4507], ["Si", 0.1667, 0.1667, 0.4507], ["Si", 0.3333, 0.5, 0.4507], ["Si", 0.5, 0.8333, 0.4507], ["Si", 0.5, 0.3333, 0.4507], ["Si", 0.6667, 0.6667, 0.4507], ["Si", 0.8333, 0.0, 0.4507], ["Si", 0.6667, 0.1667, 0.4507], ["Si", 0.8333, 0.5, 0.4507], ["Si", 0.0, 0.8333, 0.4507], ["Si", 0.0, 0.3333, 0.4507], ["C", 1.0, 0.5, 0.4366], ["C", 0.1667, 0.8333, 0.4366], ["C", 0.0, 0.0, 0.4366], ["C", 0.1667, 0.3333, 0.4366], ["C", 0.3333, 0.6667, 0.4366], ["C", 0.3333, 0.1667, 0.4366], ["C", 0.5, 0.5, 0.4366], ["C", 0.6667, 0.8333, 0.4366], ["C", 0.5, 1.0, 0.4366], ["C", 0.6667, 0.3333, 0.4366], ["C", 0.8333, 0.6667, 0.4366], ["C", 0.8333, 0.1667, 0.4366], ["Si", 1.0, 0.5, 0.3936], ["Si", 0.1667, 0.8333, 0.3936], ["Si", 0.0, 0.0, 0.3936], ["Si", 0.1667, 0.3333, 0.3936], ["Si", 0.3333, 0.6667, 0.3936], ["Si", 0.3333, 0.1667, 0.3936], ["Si", 0.5, 0.5, 0.3936], ["Si", 0.6667, 0.8333, 0.3936], ["Si", 0.5, 1.0, 0.3936], ["Si", 0.6667, 0.3333, 0.3936], ["Si", 0.8333, 0.6667, 0.3936], ["Si", 0.8333, 0.1667, 0.3936], ["C", 0.1667, 0.6667, 0.3793], ["C", 0.3333, 0.0, 0.3793], ["C", 0.1667, 0.1667, 0.3793], ["C", 0.3333, 0.5, 0.3793], ["C", 0.5, 0.8333, 0.3793], ["C", 0.5, 0.3333, 0.3793], ["C", 0.6667, 0.6667, 0.3793], ["C", 0.8333, 0.0, 0.3793], ["C", 0.6667, 0.1667, 0.3793], ["C", 0.8333, 0.5, 0.3793], ["C", 0.0, 0.8333, 0.3793], ["C", 0.0, 0.3333, 0.3793], ["H", 0.1667, 0.6667, 0.355], ["H", 0.3333, 0.0, 0.355], ["H", 0.1667, 0.1667, 0.355], ["H", 0.3333, 0.5, 0.355], ["H", 0.5, 0.8333, 0.355], ["H", 0.5, 0.3333, 0.355], ["H", 0.6667, 0.6667, 0.355], ["H", 0.8333, 0.0, 0.355], ["H", 0.6667, 0.1667, 0.355], ["H", 0.8333, 0.5, 0.355], ["H", 0.0, 0.8333, 0.355], ["H", 0.0, 0.3333, 0.355], ["Si", 0.9978, 0.4987, 0.9997], ["Si", 0.1635, 0.8301, 1.0], ["Si", 0.999, 0.9969, 0.0012], ["Si", 0.1652, 0.3298, 0.9983], ["Si", 0.3327, 0.6631, 0.998], ["Si", 0.3336, 0.163, 0.9986], ["Si", 0.4992, 0.4979, 0.9983], ["Si", 0.6664, 0.8318, 0.0003], ["Si", 0.5031, 0.0, 1.0], ["Si", 0.6671, 0.3304, 0.0001], ["Si", 0.833, 0.6646, 0.0011], ["Si", 0.8331, 0.1651, 0.0015], ["C", 0.1669, 0.6653, 0.0137], ["C", 0.3334, 0.9967, 0.0136], ["C", 0.1672, 0.1645, 0.0138], ["C", 0.3323, 0.4971, 0.0133], ["C", 0.4984, 0.8312, 0.0137], ["C", 0.4996, 0.3312, 0.0135], ["C", 0.6654, 0.6641, 0.014], ["C", 0.833, 0.9983, 0.0149], ["C", 0.6667, 0.1652, 0.0152], ["C", 0.8313, 0.4978, 0.0148], ["C", 0.9991, 0.8309, 0.0152], ["C", 0.0004, 0.3323, 0.0141], ["Si", 0.1671, 0.6665, 0.0567], ["Si", 0.3333, 0.9994, 0.0567], ["Si", 0.1672, 0.1669, 0.0567], ["Si", 0.3329, 0.4994, 0.0563], ["Si", 0.4998, 0.8327, 0.0568], ["Si", 0.4997, 0.3331, 0.0566], ["Si", 0.6661, 0.6664, 0.057], ["Si", 0.833, 0.9995, 0.0575], ["Si", 0.6665, 0.1666, 0.0575], ["Si", 0.8328, 0.4995, 0.0573], ["Si", 0.0001, 0.8329, 0.0576], ["Si", 0.0006, 0.3335, 0.0569], ["C", 0.1667, 0.5, 0.0713], ["C", 0.3333, 0.8333, 0.0713], ["C", 0.1667, 1.0, 0.0713], ["C", 0.3333, 0.3333, 0.0713], ["C", 0.5, 0.6667, 0.0713], ["C", 0.5, 0.1667, 0.0713], ["C", 0.6667, 0.5, 0.0713], ["C", 0.8333, 0.8333, 0.0713], ["C", 0.6667, 1.0, 0.0713], ["C", 0.8333, 0.3333, 0.0713], ["C", 0.0, 0.6667, 0.0713], ["C", 0.0, 0.1667, 0.0713], ["Si", 0.1667, 0.5, 0.1143], ["Si", 0.3333, 0.8333, 0.1143], ["Si", 0.1667, 1.0, 0.1143], ["Si", 0.3333, 0.3333, 0.1143], ["Si", 0.5, 0.6667, 0.1143], ["Si", 0.5, 0.1667, 0.1143], ["Si", 0.6667, 0.5, 0.1143], ["Si", 0.8333, 0.8333, 0.1143], ["Si", 0.6667, 1.0, 0.1143], ["Si", 0.8333, 0.3333, 0.1143], ["Si", 0.0, 0.6667, 0.1143], ["Si", 0.0, 0.1667, 0.1143], ["C", 0.1667, 0.6667, 0.1287], ["C", 0.3333, 0.0, 0.1287], ["C", 0.1667, 0.1667, 0.1287], ["C", 0.3333, 0.5, 0.1287], ["C", 0.5, 0.8333, 0.1287], ["C", 0.5, 0.3333, 0.1287], ["C", 0.6667, 0.6667, 0.1287], ["C", 0.8333, 0.0, 0.1287], ["C", 0.6667, 0.1667, 0.1287], ["C", 0.8333, 0.5, 0.1287], ["C", 0.0, 0.8333, 0.1287], ["C", 0.0, 0.3333, 0.1287], ["Si", 0.1667, 0.6667, 0.1715], ["Si", 0.3333, 0.0, 0.1715], ["Si", 0.1667, 0.1667, 0.1715], ["Si", 0.3333, 0.5, 0.1715], ["Si", 0.5, 0.8333, 0.1715], ["Si", 0.5, 0.3333, 0.1715], ["Si", 0.6667, 0.6667, 0.1715], ["Si", 0.8333, 0.0, 0.1715], ["Si", 0.6667, 0.1667, 0.1715], ["Si", 0.8333, 0.5, 0.1715], ["Si", 0.0, 0.8333, 0.1715], ["Si", 0.0, 0.3333, 0.1715], ["C", 1.0, 0.5, 0.1857], ["C", 0.1667, 0.8333, 0.1857], ["C", 0.0, 0.0, 0.1857], ["C", 0.1667, 0.3333, 0.1857], ["C", 0.3333, 0.6667, 0.1857], ["C", 0.3333, 0.1667, 0.1857], ["C", 0.5, 0.5, 0.1857], ["C", 0.6667, 0.8333, 0.1857], ["C", 0.5, 1.0, 0.1857], ["C", 0.6667, 0.3333, 0.1857], ["C", 0.8333, 0.6667, 0.1857], ["C", 0.8333, 0.1667, 0.1857], ["Si", 1.0, 0.5, 0.2287], ["Si", 0.1667, 0.8333, 0.2287], ["Si", 0.0, 0.0, 0.2287], ["Si", 0.1667, 0.3333, 0.2287], ["Si", 0.3333, 0.6667, 0.2287], ["Si", 0.3333, 0.1667, 0.2287], ["Si", 0.5, 0.5, 0.2287], ["Si", 0.6667, 0.8333, 0.2287], ["Si", 0.5, 1.0, 0.2287], ["Si", 0.6667, 0.3333, 0.2287], ["Si", 0.8333, 0.6667, 0.2287], ["Si", 0.8333, 0.1667, 0.2287], ["C", 0.1667, 0.6667, 0.243], ["C", 0.3333, 0.0, 0.243], ["C", 0.1667, 0.1667, 0.243], ["C", 0.3333, 0.5, 0.243], ["C", 0.5, 0.8333, 0.243], ["C", 0.5, 0.3333, 0.243], ["C", 0.6667, 0.6667, 0.243], ["C", 0.8333, 0.0, 0.243], ["C", 0.6667, 0.1667, 0.243], ["C", 0.8333, 0.5, 0.243], ["C", 0.0, 0.8333, 0.243], ["C", 0.0, 0.3333, 0.243], ["H", 0.1667, 0.6667, 0.2673], ["H", 0.3333, 0.0, 0.2673], ["H", 0.1667, 0.1667, 0.2673], ["H", 0.3333, 0.5, 0.2673], ["H", 0.5, 0.8333, 0.2673], ["H", 0.5, 0.3333, 0.2673], ["H", 0.6667, 0.6667, 0.2673], ["H", 0.8333, 0.0, 0.2673], ["H", 0.6667, 0.1667, 0.2673], ["H", 0.8333, 0.5, 0.2673], ["H", 0.0, 0.8333, 0.2673], ["H", 0.0, 0.3333, 0.2673], ["O", 0.1, 0.2291, 0.8087], ["O", 0.0131, 0.4479, 0.7954], ["O", 0.3185, 0.4998, 0.7187], ["O", 0.5368, 0.5172, 0.9026], ["O", 0.8491, 0.3171, 0.9141], ["O", 0.3442, 0.7498, 0.9049], ["La", 0.5488, 0.6703, 0.7], ["La", 0.9082, 0.5502, 0.8306], ["O", 0.198, 0.859, 0.6606], ["La", 0.304, 0.2781, 0.6976], ["O", 0.501, 0.3047, 0.8138], ["Ta", 0.9787, 0.8253, 0.9352], ["O", 0.2207, 0.7792, 0.7138], ["La", 0.7344, 0.4866, 0.9189], ["Ta", 0.3887, 0.9288, 0.6939], ["La", 0.5718, 0.5485, 0.8503], ["O", 0.0817, 0.0799, 0.7165], ["O", 0.2818, 0.7416, 0.7813], ["O", 0.096, 0.5508, 0.8631], ["Ta", 0.8893, 0.3756, 0.7605], ["O", 0.527, 0.6784, 0.7654], ["Ta", 0.6892, 0.1702, 0.934], ["O", 0.4126, 0.0943, 0.7124], ["La", 0.3337, 0.7565, 0.852], ["O", 0.988, 0.9835, 0.9644], ["O", 0.8246, 0.1574, 0.9644], ["La", 0.028, 0.8457, 0.6994], ["O", 0.5129, 0.4926, 0.6609], ["La", 0.5519, 0.9176, 0.7709], ["O", 0.0224, 0.3137, 0.7444], ["La", 0.3355, 0.3171, 0.9258], ["O", 0.7146, 0.4424, 0.8658], ["O", 0.334, 0.9685, 0.8704], ["La", 0.1244, 0.5358, 0.9222], ["O", 0.1467, 0.832, 0.9628], ["La", 0.9569, 0.1148, 0.9212], ["O", 0.3462, 0.463, 0.8218], ["La", 0.7539, 0.7012, 0.7704], ["La", 0.2732, 0.5049, 0.7711], ["O", 0.9603, 0.0646, 0.869], ["La", 0.1138, 0.9642, 0.8583], ["O", 0.3906, 0.0225, 0.7741], ["O", 0.9885, 0.6873, 0.9099], ["La", 0.7305, 0.4357, 0.6832], ["O", 0.7922, 0.704, 0.825], ["O", 0.5047, 0.4999, 0.9615], ["La", 0.5291, 0.2717, 0.7597], ["Ta", 0.3, 0.262, 0.8149], ["O", 0.1653, 0.3414, 0.6619], ["O", 0.7984, 0.8148, 0.721], ["O", 0.1919, 0.0435, 0.806], ["O", 0.6765, 0.8466, 0.6605], ["La", 0.5679, 0.1752, 0.8522], ["O", 0.8373, 0.6651, 0.6613], ["O", 0.5584, 0.7508, 0.866], ["O", 0.5824, 0.4425, 0.72], ["O", 0.9753, 0.4994, 0.6587], ["La", 0.0429, 0.3171, 0.8511], ["O", 0.5336, 0.9522, 0.8244], ["O", 0.3368, 0.6647, 0.9613], ["O", 0.5036, 0.009, 0.6578], ["O", 0.1596, 0.3203, 0.9614], ["O", 0.7929, 0.2029, 0.8451], ["O", 0.8216, 0.8249, 0.9163], ["O", 0.345, 0.1763, 0.658], ["O", 0.549, 0.1949, 0.9102], ["O", 0.5293, 0.8979, 0.714], ["O", 0.1277, 0.9968, 0.9134], ["O", 0.5202, 0.0132, 0.9627], ["O", 0.3358, 0.1569, 0.9619], ["O", 0.8401, 0.6707, 0.9638], ["La", 0.1378, 0.5265, 0.6954], ["La", 0.3355, 0.9553, 0.924], ["O", 0.8272, 0.1852, 0.6591], ["O", 0.9063, 0.4757, 0.723], ["O", 0.3446, 0.6813, 0.6623], ["La", 0.7461, 0.9521, 0.8404], ["La", 0.029, 0.0854, 0.7666], ["O", 0.6748, 0.3196, 0.9631], ["O", 0.0476, 0.8397, 0.7605], ["O", 0.2899, 0.219, 0.8573], ["La", 0.8452, 0.0415, 0.6931], ["O", 0.7179, 0.1947, 0.7598], ["O", 0.7899, 0.9397, 0.7864], ["O", 0.128, 0.7861, 0.8239], ["O", 0.6828, 0.0127, 0.9127], ["La", 0.552, 0.7414, 0.9237], ["O", 0.3114, 0.2878, 0.7684], ["Ta", 0.2061, 0.871, 0.785], ["O", 0.9921, 0.9944, 0.6602], ["O", 0.7826, 0.4703, 0.7789], ["O", 0.99, 0.5017, 0.9636], ["O", 0.1463, 0.3387, 0.9014]]}, "structure_after_r2scan": {"lattice_angstrom": [[9.228, 5.328, 0.0], [-9.228, 5.328, 0.0], [0.0, 0.0, 44.039]], "sites_fractional": [["Si", 0.9979, 0.5006, 0.6217], ["Si", 0.1725, 0.8386, 0.6232], ["Si", 0.9994, 0.0001, 0.6232], ["Si", 0.1668, 0.3343, 0.6243], ["Si", 0.3356, 0.6703, 0.6248], ["Si", 0.3349, 0.167, 0.622], ["Si", 0.5027, 0.503, 0.6234], ["Si", 0.6681, 0.8376, 0.6233], ["Si", 0.4981, 0.0001, 0.6214], ["Si", 0.6648, 0.3328, 0.6109], ["Si", 0.8339, 0.6713, 0.6236], ["Si", 0.8356, 0.1727, 0.6227], ["C", 0.1676, 0.6684, 0.6091], ["C", 0.3347, 0.0021, 0.607], ["C", 0.1669, 0.1677, 0.6089], ["C", 0.3347, 0.502, 0.6097], ["C", 0.5005, 0.8345, 0.6084], ["C", 0.4994, 0.336, 0.6068], ["C", 0.6682, 0.6701, 0.6087], ["C", 0.8343, 0.004, 0.6085], ["C", 0.6666, 0.1663, 0.6071], ["C", 0.8319, 0.5029, 0.6073], ["C", 0.002, 0.8341, 0.609], ["C", 0.0018, 0.3362, 0.608], ["Si", 0.1677, 0.6669, 0.5659], ["Si", 0.3325, 0.9994, 0.565], ["Si", 0.166, 0.1663, 0.5659], ["Si", 0.3335, 0.501, 0.5663], ["Si", 0.4993, 0.8324, 0.5657], ["Si", 0.4987, 0.3339, 0.5638], ["Si", 0.6669, 0.6679, 0.5658], ["Si", 0.834, 0.0008, 0.5657], ["Si", 0.6665, 0.1651, 0.5638], ["Si", 0.8338, 0.5016, 0.5639], ["Si", 0.0003, 0.8337, 0.5658], ["Si", 0.0014, 0.3335, 0.5655], ["C", 0.1667, 0.5, 0.5509], ["C", 0.3333, 0.8333, 0.5509], ["C", 0.1667, 1.0, 0.5509], ["C", 0.3333, 0.3333, 0.5509], ["C", 0.5, 0.6667, 0.5509], ["C", 0.5, 0.1667, 0.5509], ["C", 0.6667, 0.5, 0.5509], ["C", 0.8333, 0.8333, 0.5509], ["C", 0.6667, 1.0, 0.5509], ["C", 0.8333, 0.3333, 0.5509], ["C", 0.0, 0.6667, 0.5509], ["C", 0.0, 0.1667, 0.5509], ["Si", 0.1667, 0.5, 0.5079], ["Si", 0.3333, 0.8333, 0.5079], ["Si", 0.1667, 1.0, 0.5079], ["Si", 0.3333, 0.3333, 0.5079], ["Si", 0.5, 0.6667, 0.5079], ["Si", 0.5, 0.1667, 0.5079], ["Si", 0.6667, 0.5, 0.5079], ["Si", 0.8333, 0.8333, 0.5079], ["Si", 0.6667, 1.0, 0.5079], ["Si", 0.8333, 0.3333, 0.5079], ["Si", 0.0, 0.6667, 0.5079], ["Si", 0.0, 0.1667, 0.5079], ["C", 0.1667, 0.6667, 0.4936], ["C", 0.3333, 0.0, 0.4936], ["C", 0.1667, 0.1667, 0.4936], ["C", 0.3333, 0.5, 0.4936], ["C", 0.5, 0.8333, 0.4936], ["C", 0.5, 0.3333, 0.4936], ["C", 0.6667, 0.6667, 0.4936], ["C", 0.8333, 0.0, 0.4936], ["C", 0.6667, 0.1667, 0.4936], ["C", 0.8333, 0.5, 0.4936], ["C", 0.0, 0.8333, 0.4936], ["C", 0.0, 0.3333, 0.4936], ["Si", 0.1667, 0.6667, 0.4507], ["Si", 0.3333, 0.0, 0.4507], ["Si", 0.1667, 0.1667, 0.4507], ["Si", 0.3333, 0.5, 0.4507], ["Si", 0.5, 0.8333, 0.4507], ["Si", 0.5, 0.3333, 0.4507], ["Si", 0.6667, 0.6667, 0.4507], ["Si", 0.8333, 0.0, 0.4507], ["Si", 0.6667, 0.1667, 0.4507], ["Si", 0.8333, 0.5, 0.4507], ["Si", 0.0, 0.8333, 0.4507], ["Si", 0.0, 0.3333, 0.4507], ["C", 1.0, 0.5, 0.4366], ["C", 0.1667, 0.8333, 0.4366], ["C", 0.0, 0.0, 0.4366], ["C", 0.1667, 0.3333, 0.4366], ["C", 0.3333, 0.6667, 0.4366], ["C", 0.3333, 0.1667, 0.4366], ["C", 0.5, 0.5, 0.4366], ["C", 0.6667, 0.8333, 0.4366], ["C", 0.5, 1.0, 0.4366], ["C", 0.6667, 0.3333, 0.4366], ["C", 0.8333, 0.6667, 0.4366], ["C", 0.8333, 0.1667, 0.4366], ["Si", 1.0, 0.5, 0.3936], ["Si", 0.1667, 0.8333, 0.3936], ["Si", 0.0, 0.0, 0.3936], ["Si", 0.1667, 0.3333, 0.3936], ["Si", 0.3333, 0.6667, 0.3936], ["Si", 0.3333, 0.1667, 0.3936], ["Si", 0.5, 0.5, 0.3936], ["Si", 0.6667, 0.8333, 0.3936], ["Si", 0.5, 1.0, 0.3936], ["Si", 0.6667, 0.3333, 0.3936], ["Si", 0.8333, 0.6667, 0.3936], ["Si", 0.8333, 0.1667, 0.3936], ["C", 0.1667, 0.6667, 0.3793], ["C", 0.3333, 0.0, 0.3793], ["C", 0.1667, 0.1667, 0.3793], ["C", 0.3333, 0.5, 0.3793], ["C", 0.5, 0.8333, 0.3793], ["C", 0.5, 0.3333, 0.3793], ["C", 0.6667, 0.6667, 0.3793], ["C", 0.8333, 0.0, 0.3793], ["C", 0.6667, 0.1667, 0.3793], ["C", 0.8333, 0.5, 0.3793], ["C", 0.0, 0.8333, 0.3793], ["C", 0.0, 0.3333, 0.3793], ["H", 0.1667, 0.6667, 0.355], ["H", 0.3333, 0.0, 0.355], ["H", 0.1667, 0.1667, 0.355], ["H", 0.3333, 0.5, 0.355], ["H", 0.5, 0.8333, 0.355], ["H", 0.5, 0.3333, 0.355], ["H", 0.6667, 0.6667, 0.355], ["H", 0.8333, 0.0, 0.355], ["H", 0.6667, 0.1667, 0.355], ["H", 0.8333, 0.5, 0.355], ["H", 0.0, 0.8333, 0.355], ["H", 0.0, 0.3333, 0.355], ["Si", 0.9971, 0.4981, 0.9994], ["Si", 0.1627, 0.8295, 0.9999], ["Si", 0.9997, 0.9961, 0.001], ["Si", 0.1639, 0.3289, 0.9981], ["Si", 0.3302, 0.6608, 0.9975], ["Si", 0.3326, 0.1622, 0.9986], ["Si", 0.4957, 0.4953, 0.9979], ["Si", 0.6664, 0.8318, 0.0086], ["Si", 0.5018, 0.0014, 1.0], ["Si", 0.6666, 0.3303, 0.9999], ["Si", 0.8341, 0.6637, 0.0009], ["Si", 0.8317, 0.1659, 0.0012], ["C", 0.1665, 0.6649, 0.0135], ["C", 0.3325, 0.996, 0.0136], ["C", 0.1661, 0.1638, 0.0137], ["C", 0.3312, 0.4967, 0.0132], ["C", 0.4979, 0.831, 0.0135], ["C", 0.4992, 0.3311, 0.0133], ["C", 0.6648, 0.6631, 0.0138], ["C", 0.8339, 0.9994, 0.0152], ["C", 0.6659, 0.165, 0.0152], ["C", 0.8308, 0.4975, 0.0146], ["C", 0.9983, 0.8304, 0.0152], ["C", 0.9993, 0.3314, 0.0139], ["Si", 0.1665, 0.6658, 0.0564], ["Si", 0.3331, 0.9996, 0.0566], ["Si", 0.1672, 0.1665, 0.0566], ["Si", 0.332, 0.4986, 0.0562], ["Si", 0.4985, 0.8327, 0.0576], ["Si", 0.4992, 0.3327, 0.0564], ["Si", 0.666, 0.665, 0.0578], ["Si", 0.8342, 0.0007, 0.0584], ["Si", 0.6664, 0.1671, 0.0574], ["Si", 0.8331, 0.4994, 0.0571], ["Si", 0.0004, 0.8327, 0.0575], ["Si", 0.0003, 0.3336, 0.0567], ["C", 0.1667, 0.5, 0.0713], ["C", 0.3333, 0.8333, 0.0713], ["C", 0.1667, 1.0, 0.0713], ["C", 0.3333, 0.3333, 0.0713], ["C", 0.5, 0.6667, 0.0713], ["C", 0.5, 0.1667, 0.0713], ["C", 0.6667, 0.5, 0.0713], ["C", 0.8333, 0.8333, 0.0713], ["C", 0.6667, 1.0, 0.0713], ["C", 0.8333, 0.3333, 0.0713], ["C", 0.0, 0.6667, 0.0713], ["C", 0.0, 0.1667, 0.0713], ["Si", 0.1667, 0.5, 0.1143], ["Si", 0.3333, 0.8333, 0.1143], ["Si", 0.1667, 1.0, 0.1143], ["Si", 0.3333, 0.3333, 0.1143], ["Si", 0.5, 0.6667, 0.1143], ["Si", 0.5, 0.1667, 0.1143], ["Si", 0.6667, 0.5, 0.1143], ["Si", 0.8333, 0.8333, 0.1143], ["Si", 0.6667, 1.0, 0.1143], ["Si", 0.8333, 0.3333, 0.1143], ["Si", 0.0, 0.6667, 0.1143], ["Si", 0.0, 0.1667, 0.1143], ["C", 0.1667, 0.6667, 0.1287], ["C", 0.3333, 0.0, 0.1287], ["C", 0.1667, 0.1667, 0.1287], ["C", 0.3333, 0.5, 0.1287], ["C", 0.5, 0.8333, 0.1287], ["C", 0.5, 0.3333, 0.1287], ["C", 0.6667, 0.6667, 0.1287], ["C", 0.8333, 0.0, 0.1287], ["C", 0.6667, 0.1667, 0.1287], ["C", 0.8333, 0.5, 0.1287], ["C", 0.0, 0.8333, 0.1287], ["C", 0.0, 0.3333, 0.1287], ["Si", 0.1667, 0.6667, 0.1715], ["Si", 0.3333, 0.0, 0.1715], ["Si", 0.1667, 0.1667, 0.1715], ["Si", 0.3333, 0.5, 0.1715], ["Si", 0.5, 0.8333, 0.1715], ["Si", 0.5, 0.3333, 0.1715], ["Si", 0.6667, 0.6667, 0.1715], ["Si", 0.8333, 0.0, 0.1715], ["Si", 0.6667, 0.1667, 0.1715], ["Si", 0.8333, 0.5, 0.1715], ["Si", 0.0, 0.8333, 0.1715], ["Si", 0.0, 0.3333, 0.1715], ["C", 1.0, 0.5, 0.1857], ["C", 0.1667, 0.8333, 0.1857], ["C", 0.0, 0.0, 0.1857], ["C", 0.1667, 0.3333, 0.1857], ["C", 0.3333, 0.6667, 0.1857], ["C", 0.3333, 0.1667, 0.1857], ["C", 0.5, 0.5, 0.1857], ["C", 0.6667, 0.8333, 0.1857], ["C", 0.5, 1.0, 0.1857], ["C", 0.6667, 0.3333, 0.1857], ["C", 0.8333, 0.6667, 0.1857], ["C", 0.8333, 0.1667, 0.1857], ["Si", 1.0, 0.5, 0.2287], ["Si", 0.1667, 0.8333, 0.2287], ["Si", 0.0, 0.0, 0.2287], ["Si", 0.1667, 0.3333, 0.2287], ["Si", 0.3333, 0.6667, 0.2287], ["Si", 0.3333, 0.1667, 0.2287], ["Si", 0.5, 0.5, 0.2287], ["Si", 0.6667, 0.8333, 0.2287], ["Si", 0.5, 1.0, 0.2287], ["Si", 0.6667, 0.3333, 0.2287], ["Si", 0.8333, 0.6667, 0.2287], ["Si", 0.8333, 0.1667, 0.2287], ["C", 0.1667, 0.6667, 0.243], ["C", 0.3333, 0.0, 0.243], ["C", 0.1667, 0.1667, 0.243], ["C", 0.3333, 0.5, 0.243], ["C", 0.5, 0.8333, 0.243], ["C", 0.5, 0.3333, 0.243], ["C", 0.6667, 0.6667, 0.243], ["C", 0.8333, 0.0, 0.243], ["C", 0.6667, 0.1667, 0.243], ["C", 0.8333, 0.5, 0.243], ["C", 0.0, 0.8333, 0.243], ["C", 0.0, 0.3333, 0.243], ["H", 0.1667, 0.6667, 0.2673], ["H", 0.3333, 0.0, 0.2673], ["H", 0.1667, 0.1667, 0.2673], ["H", 0.3333, 0.5, 0.2673], ["H", 0.5, 0.8333, 0.2673], ["H", 0.5, 0.3333, 0.2673], ["H", 0.6667, 0.6667, 0.2673], ["H", 0.8333, 0.0, 0.2673], ["H", 0.6667, 0.1667, 0.2673], ["H", 0.8333, 0.5, 0.2673], ["H", 0.0, 0.8333, 0.2673], ["H", 0.0, 0.3333, 0.2673], ["O", 0.1028, 0.2372, 0.8045], ["O", 0.0068, 0.4452, 0.7922], ["O", 0.3115, 0.4871, 0.7177], ["O", 0.5336, 0.5069, 0.9019], ["O", 0.8457, 0.309, 0.914], ["O", 0.3349, 0.7389, 0.9035], ["La", 0.5399, 0.6621, 0.6997], ["La", 0.9035, 0.5389, 0.8291], ["O", 0.1947, 0.8557, 0.6601], ["La", 0.2945, 0.2657, 0.698], ["O", 0.4946, 0.2893, 0.8132], ["Ta", 0.9761, 0.8228, 0.9351], ["O", 0.2071, 0.7542, 0.7123], ["La", 0.7336, 0.4822, 0.9185], ["Ta", 0.3749, 0.9076, 0.6926], ["La", 0.5651, 0.5336, 0.8493], ["O", 0.0705, 0.0692, 0.716], ["O", 0.2748, 0.7318, 0.7817], ["O", 0.0898, 0.5379, 0.8614], ["Ta", 0.881, 0.3703, 0.7579], ["O", 0.5198, 0.6702, 0.7625], ["Ta", 0.6829, 0.1648, 0.934], ["O", 0.3838, 0.0643, 0.7122], ["La", 0.3261, 0.7486, 0.8505], ["O", 0.9814, 0.9804, 0.9643], ["O", 0.8192, 0.1489, 0.9644], ["La", 0.0216, 0.8323, 0.6995], ["O", 0.5137, 0.4921, 0.6601], ["La", 0.5435, 0.9059, 0.7697], ["O", 0.0167, 0.3161, 0.7401], ["La", 0.3315, 0.3099, 0.9259], ["O", 0.7136, 0.4336, 0.8652], ["O", 0.3319, 0.9631, 0.8701], ["La", 0.1188, 0.5265, 0.9215], ["O", 0.1437, 0.8307, 0.9627], ["La", 0.9485, 0.1087, 0.9206], ["O", 0.3522, 0.4579, 0.8187], ["La", 0.7433, 0.688, 0.7694], ["La", 0.2628, 0.4938, 0.7702], ["O", 0.9521, 0.0537, 0.868], ["La", 0.1118, 0.9598, 0.8583], ["O", 0.3843, 0.0125, 0.7752], ["O", 0.986, 0.6856, 0.9096], ["La", 0.7163, 0.4239, 0.6816], ["O", 0.7808, 0.6922, 0.8241], ["O", 0.5029, 0.5006, 0.9612], ["La", 0.5241, 0.2567, 0.7587], ["Ta", 0.297, 0.2535, 0.8126], ["O", 0.1621, 0.335, 0.6613], ["O", 0.7913, 0.8001, 0.72], ["O", 0.179, 0.0342, 0.8049], ["O", 0.6722, 0.8416, 0.6601], ["La", 0.5707, 0.1662, 0.8518], ["O", 0.8332, 0.6579, 0.6608], ["O", 0.5502, 0.7375, 0.8656], ["O", 0.5727, 0.423, 0.7181], ["O", 0.969, 0.4944, 0.6578], ["La", 0.0436, 0.3057, 0.85], ["O", 0.5309, 0.9416, 0.8243], ["O", 0.339, 0.6682, 0.9609], ["O", 0.5003, 0.0066, 0.658], ["O", 0.1596, 0.3205, 0.9612], ["O", 0.7938, 0.1963, 0.8429], ["O", 0.8161, 0.8211, 0.9168], ["O", 0.358, 0.1826, 0.6578], ["O", 0.5434, 0.1898, 0.9105], ["O", 0.5213, 0.8858, 0.7133], ["O", 0.1252, 0.9945, 0.9136], ["O", 0.5165, 0.009, 0.9628], ["O", 0.3339, 0.1545, 0.962], ["O", 0.8365, 0.6683, 0.9637], ["La", 0.1231, 0.5055, 0.6949], ["La", 0.3316, 0.9449, 0.9237], ["O", 0.8246, 0.1824, 0.6592], ["O", 0.8906, 0.4724, 0.7208], ["O", 0.3395, 0.6796, 0.6622], ["La", 0.7405, 0.9379, 0.839], ["La", 0.0207, 0.0717, 0.7662], ["O", 0.674, 0.3175, 0.9629], ["O", 0.0417, 0.8275, 0.7596], ["O", 0.2745, 0.2141, 0.8553], ["La", 0.8378, 0.0312, 0.6927], ["O", 0.7141, 0.1848, 0.7567], ["O", 0.7818, 0.9288, 0.785], ["O", 0.1207, 0.7789, 0.8242], ["O", 0.6722, 0.0046, 0.9127], ["La", 0.5448, 0.731, 0.9197], ["O", 0.31, 0.2748, 0.7662], ["Ta", 0.1985, 0.8613, 0.785], ["O", 0.9891, 0.9886, 0.66], ["O", 0.7686, 0.457, 0.7772], ["O", 0.9885, 0.5001, 0.9633], ["O", 0.1408, 0.3295, 0.9011]]}, "definitions": "The barrier for holes is the channel's valence edge less the insulator's, and that for electrons is the insulator's conduction edge less the channel's. By our own rule, the glass's valence edge passes over one filled level for every 20 anions, which in oxides usually puts it 0.2 to 0.7 eV under the highest, and with nitrogen can put it further. Its conduction edge passes over up to as many empty levels that are spread over fewer than ten atoms.", "run_times": ["r²SCAN and HSE06 on the channel's crystal (8 atoms): 8 s on 16 vCPUs (Intel Xeon).", "melt, quench and vibrations of the glass with PET-MAD, 6 runs (92 atoms): 777 to 932 s each on 4 vCPUs (Intel Xeon).", "r²SCAN relaxation of the glass in the DFT code, 6 runs (92 atoms): 192 to 1,017 s each on 16 vCPUs (AMD EPYC, Intel Xeon).", "levels of the glass in the DFT code, once with HSE06 and twice with dielectric-dependent PBE0, 6 runs (92 atoms): 218 to 322 s each on 16 vCPUs (AMD EPYC).", "melt and quench of the insulator on the channel with PET-MAD, 10 runs (261 atoms): 638 to 2,493 s each on 16 vCPUs (AMD EPYC, Intel Xeon).", "r²SCAN relaxation of the stack in the DFT code, 10 runs (357 atoms): 313 to 777 s each on 16 vCPUs (AMD EPYC, Intel Xeon)."]}